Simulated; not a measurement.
{"formula": "In2AlCrS6", "space_group": "C2/c", "property": "band gap", "method": {"name": "HSE06, without phonons or spin–orbit coupling", "program": "dft", "known_error": "In our tests on 44 magnetic insulators of 3d metals, HSE06 missed the measured gap, mostly an edge of absorption, by 0.7 eV on average, and was usually too wide."}, "notes": ["Whether the gap is direct is judged in the zone of the magnetic cell, which is twice as large as the crystal's primitive cell and folds its bands.", "HSE06 can open a false gap in a magnetic chalcogenide, pnictide or intermetallic compound of V, Cr, Fe, Co or Ni that is really a metal, or make a real gap far too wide: in one of our tests three times the measured one.", "HSE06 with spin–orbit coupling isn't set up here for magnets.", "Spin–orbit coupling, which is left out, may change this gap.", "The remaining notes are on the crystal's structure and ground state.", "r²SCAN can choose the wrong magnetic order, or give one to a crystal that really has none."], "structure": {"cell": {"a": 12.05, "b": 11.002, "c": 6.384, "beta": 99.16}, "sites": [["In", "8f", 0.1826, 0.0991, 0.2923], ["Al", "4e", 0, 0.7507, 0.25], ["Cr", "4e", 0, 0.416, 0.25], ["S", "8f", 0.1041, 0.4158, 0.6128], ["S", "8f", 0.1145, 0.2775, 0.0875], ["S", "8f", 0.1266, 0.1018, 0.6431]], "relaxed_in": "r²SCAN", "starting_structure": "a calculated one from the Alexandria database"}, "values": {"band_gap_eV": 2.19, "gap_type": "indirect", "least_direct_gap_eV": 2.31, "band_gap_with_spin_orbit_eV": null}, "ground_state": {"method": "r²SCAN", "program": "dft", "energy_above_hull_meV_per_atom": 62, "band_gap_eV": 1.48, "magnetic_order": "antiferromagnetic"}, "run_times": {"this_property": ["HSE06 single point with band energies (40 atoms, 12 k-points, bands at 7 k-points, spin-polarised): 74 s on 32 vCPUs (AMD EPYC)."]}}